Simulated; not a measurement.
{"formula": "RbY(TeO3)2", "space_group": "Pnma", "property": "relaxed structure and ground state", "method": {"name": "LAK", "program": "VASP 6.6.1", "in_general": "The crystal is relaxed with density functional theory in VASP, a plane-wave PAW code, using LAK, a meta-GGA functional, with spin. DFT starts from a learned potential's guess (PET-MAD or PET-OMat) where that lies near the starting structure, and from the starting structure too where the guess goes far. A few collinear magnetic orders are tried wherever a moment survives, and the relaxation keeps the starting symmetry unless such an order lowers it. All this is at 0 K, for perfectly ordered crystals, without zero-point energy, spin–orbit coupling, a Hubbard U or long-range dispersion forces. VASP gives the energies, forces and stresses, and our own optimiser moves the atoms and the cell, with the stress corrected for the finite cutoff."}, "values": {"volume_Å3_per_atom": 18.55, "density_g_per_cm3": 4.7, "formation_energy_eV_per_atom": -2.103, "band_gap_eV": 3.62, "least_direct_gap_eV": 3.62, "magnetic_order": "none"}, "structure": {"cell": {"a": 13.953, "b": 6.08, "c": 8.747}, "sites": [["Rb", "4c", 0.1311, 0.25, 0.0007], ["Y", "4c", 0.4058, 0.25, 0.7885], ["Te", "4c", 0.1972, 0.25, 0.505], ["Te", "4c", 0.4242, 0.25, 0.2184], ["O", "4c", 0.3279, 0.25, 0.5574], ["O", "4c", 0.4755, 0.25, 0.0213], ["O", "8d", 0.0062, 0.5149, 0.8], ["O", "8d", 0.2009, 0.0129, 0.3689]], "relaxed_in": "LAK", "starting_structure": "a measured one from the Crystallography Open Database", "before_relaxation": {"space_group": "Pnma", "cell": {"a": 13.728, "b": 6.041, "c": 8.632}, "sites": [["Rb", "4c", 0.1349, 0.25, 0.0065], ["Y", "4c", 0.4079, 0.25, 0.7876], ["Te", "4c", 0.1952, 0.25, 0.5048], ["Te", "4c", 0.4224, 0.25, 0.2177], ["O", "4c", 0.3275, 0.25, 0.5574], ["O", "4c", 0.4779, 0.25, 0.0215], ["O", "8d", 0.0092, 0.5141, 0.8013], ["O", "8d", 0.1981, 0.0138, 0.3682]]}}, "measured": ["Measured at 298 K: a = 13.728 Å, b = 6.041 Å and c = 8.632 Å (Kim et al., Inorganic Chemistry, 2014; COD 4341955). The relaxed volume is 3.7% larger. In the measured cell, the relaxed fractional coordinates put every atom within 0.08 Å of its measured place."], "notes_on_the_results": {"notes": ["Relaxed RbY(TeO₃)₂: space group Pnma, 40 atoms in the primitive cell, 18.55 Å³ per atom, 4.70 g/cm³", "Neighbours: Rb has 10 O (8 at 2.95 to 3.13 and 2 at 3.66 Å) [1 more O at 4.26 Å]. Y has 6 O at 2.26 to 2.30 Å [YO₆ octahedron]. Te1 and Te2 have 3 O at 1.87 to 1.88 Å [TeO₃ trigonal pyramid]. O1 and O3 have 1 Te at 1.87 to 1.88 Å, 1 Y at 2.27 to 2.30 Å and 2 Rb at 2.95 to 3.13 Å. O2 has 1 Te at 1.87 Å and 1 Y at 2.26 Å. O4 has 1 Te at 1.87 Å, 1 Y at 2.29 Å and 2 Rb at 3.06 and 3.66 Å. The shortest Rb–Te distance is 3.79 Å and Rb–Y 3.98 Å.", "Formation energy: −2.103 eV per atom, from bcc Rb (space group Im-3m), hcp Y (space group P6_3/mmc, ferromagnetic in LAK, unlike the real metal), trigonal Te (space group P3_121) and O₂ molecules.", "Magnetism: no moments survive from a start with parallel spins.", "Band gap (LAK): 3.62 eV, direct, at Γ."]}, "run_times": {"this_calculation": ["The learned potential PET-MAD, first guess at the structure, which DFT may not use (40 atoms): 11 s on 4 vCPUs (Intel Xeon).", "VASP, LAK single point (40 atoms, 8 k-points, spin-polarised, light settings): 26 min on 4 vCPUs (AMD EPYC).", "VASP, LAK single point (40 atoms, 36 k-points): 13 min on 16 vCPUs (AMD EPYC).", "The learned potential PET-OMat, finite-difference Hessian to precondition DFT's relaxation (40 atoms): 17 s on 4 vCPUs (AMD EPYC).", "VASP, LAK relaxation (40 atoms, 8 k-points, 5 steps): 25 min on 16 vCPUs (AMD EPYC).", "VASP, LAK single point with band energies (40 atoms, 12 k-points, bands at 87 k-points): 54 min on 16 vCPUs (AMD EPYC).", "Together these used 26 vCPU-hours."]}}